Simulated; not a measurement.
{"material": "amorphous SiO₂/largely crystalline HfO₂ with an oxide layer of 75% Zr and 25% Mg", "family": "dipole layers between amorphous silica and largely crystalline hafnia", "design": {"dopant": "Mg", "codopant": "Zr", "share": 75}, "added_cations_1e14_per_cm2": {"Mg": 1.81, "Zr": 5.44}, "method": "Learned potentials made this structure. NEP89 quenched the two films, and PET-MAD relaxed them, and then, with every mass set to 25 u, melted the middle of the stack at 5000 K, held it at 3200 K for 4.5 ps, cooled it to 1400 K in 9 ps and then to 100 K, and relaxed it. r²SCAN at 500 eV (PAW, Γ point, dipole correction) then relaxed it for up to 12 steps, towards 0.12 eV/Å. Atoms tagged 0 stayed where the potentials put them, and those tagged 2 moved as one body. The undoped stacks' and crystalline oxides' values were calculated beforehand in the DFT code, with the same PAW files. A threshold shift is the vacuum step of a blank, which is the same stack with a layer of HfO₂, less this stack's.", "check_against_measurements": "This method missed its check: for six elements, differences between mean shifts were 0.32 V off, where 0.25 was allowed and predicting no change gives 0.44. That supports a large change's direction, and not its size. The other quantities are unchecked. No measured shift was compared for Zr.", "limits": "There is no silicon channel, gate metal or fixed charge, and the layer was put at the interface by hand. The potentials have no explicit long-range electrostatics. PET-MAD's energies favour large dipoles more than r²SCAN's do, so it probably exaggerates differences between layers. The slab's free faces can set its gap. The melt's height is fixed by an assumed volume for each oxide, which the added thickness mostly repeats.", "note": "This is one small glass. Its step scatters from glass to glass by 0.6 to 1.2 V, depending on the layer, so only the mean of many is a prediction. A state's shares are as the DFT code divides it among the atoms, and another division would give other shares.", "zero_of_the_shifts": "The blank only adds HfO₂ to HfO₂, which should shift nothing, yet its vacuum step lies 0.26 ± 0.05 V from that of the stack with no layer, for an unknown cause. So the zero of these shifts is unsure by about that much, and those from the blank were mostly more negative than the measured ones. This layer's mean shift is negative from the blank and positive from the stack with no layer, so the calculation doesn't show which way it moves a threshold.", "threshold_shift_of_all_cells_V": {"mean": -0.092, "standard_error": 0.061, "cells": 128, "mean_from_the_stack_with_no_layer": 0.173}, "r2SCAN": {"vacuum_step_hafnia_less_silica_eV": -1.216, "slab_gap_eV": 3.851, "highest_filled_state_shares": {"O": 0.95, "Si": 0.0, "Hf": 0.04, "Mg": 0.0, "Zr": 0.01}, "lowest_empty_state_shares": {"O": 0.41, "Si": 0.0, "Hf": 0.56, "Mg": 0.0, "Zr": 0.03}, "threshold_shift_V": -0.333, "largest_force_left_eV_per_angstrom": 0.103, "dopants": {"Mg": {"effective_coordination_number": 4.7, "oxygen_bond_angstrom": 2.035, "share_of_its_oxygens_on_Si": 0.6, "share_of_its_oxygens_on_Hf": 0.5}, "Zr": {"effective_coordination_number": 5.04, "oxygen_bond_angstrom": 2.068, "share_of_its_oxygens_on_Si": 0.27, "share_of_its_oxygens_on_Hf": 0.7}}, "Si_O_Si_bridges": 43, "oxygens_on_one_Si": 10, "O_O_bonds": 0}, "structure_from_the_learned_potentials": {"cell_angstrom": [10.5, 10.5, 29.0], "elements": "O O Si O O O O O O O Si O O O Si Si O O Si Si O O Si Si O O Si O Si Si O Si Si Si Si Si O Si Si O Si O Si O O O O O Si O O O O O O Si O O O O O O O Si O O Si O O O O O Hf O O Hf O O O O O Hf Hf Hf O Hf O O O O Hf O O O Hf O O Hf Hf O O O O O O O Hf O O O Hf Hf Hf O O O O O O O O Hf O O O Hf Hf Hf O Hf O Hf O O Hf O O O O Hf Hf Hf O O O O Mg Zr O Zr Mg O O O O Zr O O Zr O O O Zr O Zr O", "tags": "0101110100101101000010010111110001110000000001010000111101111101111110002112122122111122222122111122112112122111211221212211211212222112112212211111111111111111111111", "positions_angstrom": [[8.918, 8.432, 8.584], [3.502, 0.232, 12.528], [9.775, 1.052, 7.351], [8.035, 10.134, 10.32], [9.921, 8.336, 11.054], [5.718, 0.381, 11.222], [4.837, 8.443, 8.182], [1.592, 8.465, 12.795], [6.283, 1.078, 8.798], [0.777, 1.049, 6.763], [5.957, 7.367, 11.339], [5.702, 6.305, 5.754], [0.792, 10.493, 11.132], [4.974, 6.788, 10.198], [7.134, 6.383, 6.626], [2.111, 8.194, 14.359], [3.78, 4.45, 5.499], [2.109, 9.531, 5.638], [1.842, 8.138, 6.48], [5.511, 2.351, 8.152], [9.868, 9.589, 13.336], [2.535, 3.349, 7.453], [4.111, 5.93, 6.15], [7.845, 3.74, 10.532], [6.579, 3.515, 7.93], [3.156, 9.39, 14.78], [0.518, 1.283, 10.179], [1.399, 4.889, 15.189], [0.334, 9.248, 12.078], [8.61, 8.639, 10.151], [4.159, 5.885, 7.774], [8.142, 3.76, 7.652], [2.794, 3.078, 9.022], [9.579, 2.842, 12.455], [2.566, 4.275, 11.731], [0.554, 4.995, 13.784], [8.94, 2.442, 7.051], [2.239, 0.499, 6.336], [9.228, 8.556, 6.994], [8.087, 7.658, 6.224], [5.133, 6.892, 8.617], [8.111, 5.044, 6.627], [3.501, 2.99, 6.188], [4.367, 2.756, 9.221], [4.866, 2.257, 6.678], [10.472, 2.446, 11.15], [2.849, 6.98, 5.831], [6.391, 4.447, 10.704], [3.508, 9.333, 8.512], [3.264, 0.193, 7.618], [6.653, 6.576, 8.168], [2.259, 8.384, 8.049], [7.4, 7.708, 10.752], [1.447, 5.23, 12.436], [2.593, 2.844, 12.462], [4.406, 9.981, 11.489], [0.204, 7.961, 6.536], [2.392, 4.23, 10.101], [7.629, 2.148, 10.655], [6.082, 6.222, 12.527], [5.081, 8.535, 12.101], [4.983, 1.067, 14.844], [8.663, 4.085, 9.163], [6.925, 0.781, 10.255], [3.615, 9.651, 10.094], [8.677, 4.08, 11.872], [5.594, 4.631, 12.115], [1.883, 1.794, 9.473], [3.651, 3.243, 15.201], [9.102, 10.183, 6.742], [2.8, 1.732, 5.406], [9.939, 0.973, 8.97], [10.304, 8.212, 23.168], [5.33, 0.103, 19.941], [5.85, 8.108, 15.272], [6.803, 2.964, 23.17], [10.17, 7.239, 18.15], [1.556, 4.258, 23.542], [3.303, 1.489, 21.78], [5.55, 2.94, 19.494], [10.302, 9.464, 21.584], [3.304, 2.963, 23.168], [6.384, 6.483, 16.54], [10.394, 4.659, 19.366], [9.726, 1.661, 16.944], [8.411, 3.213, 16.891], [8.554, 1.818, 23.594], [3.303, 6.74, 21.782], [6.805, 6.739, 21.782], [8.552, 9.507, 23.542], [8.554, 5.627, 22.069], [1.981, 6.26, 17.25], [10.304, 6.742, 21.778], [1.552, 1.816, 23.592], [3.305, 5.167, 15.99], [5.848, 3.446, 13.14], [8.425, 7.131, 16.119], [0.157, 8.623, 19.638], [3.304, 8.213, 23.169], [5.053, 1.817, 23.594], [4.913, 5.452, 19.944], [1.271, 0.081, 19.929], [10.303, 1.49, 21.782], [10.25, 9.825, 18.092], [8.177, 3.014, 18.981], [5.054, 7.067, 23.594], [4.81, 9.764, 15.749], [6.803, 9.462, 21.586], [10.303, 4.214, 21.588], [4.455, 6.614, 17.18], [6.771, 4.728, 19.342], [8.64, 8.678, 17.469], [6.805, 8.212, 23.169], [8.588, 5.421, 20.001], [3.248, 1.451, 18.891], [5.049, 4.258, 23.543], [8.55, 4.259, 23.544], [3.936, 9.761, 17.432], [6.804, 1.49, 21.782], [8.58, 8.463, 19.675], [8.556, 7.066, 23.594], [5.053, 0.377, 22.069], [5.325, 5.27, 15.172], [2.092, 8.165, 19.29], [3.303, 4.213, 21.584], [3.343, 6.554, 18.881], [6.52, 8.627, 19.649], [1.552, 0.377, 22.067], [6.92, 9.728, 17.996], [5.053, 5.627, 22.07], [5.053, 9.507, 23.542], [8.552, 0.378, 22.069], [6.803, 4.212, 21.586], [3.424, 4.327, 17.908], [6.742, 1.374, 18.941], [1.552, 9.508, 23.54], [8.538, 0.68, 19.893], [7.801, 3.14, 15.058], [3.304, 9.462, 21.585], [10.304, 2.963, 23.17], [10.227, 1.228, 18.915], [1.553, 5.628, 22.07], [1.552, 7.067, 23.594], [6.836, 4.608, 17.297], [6.842, 6.925, 18.471], [0.811, 8.076, 15.336], [9.379, 8.087, 14.516], [5.789, 3.01, 15.12], [8.859, 9.71, 15.717], [0.201, 6.296, 16.39], [4.901, 6.976, 13.951], [1.22, 1.023, 14.618], [4.02, 4.958, 11.991], [1.619, 5.526, 19.929], [0.776, 2.896, 19.3], [3.347, 9.917, 19.294], [9.995, 6.14, 14.191], [3.055, 6.852, 14.481], [2.989, 1.589, 13.944], [8.95, 1.546, 13.156], [9.878, 4.609, 17.367], [6.633, 1.909, 17.049], [3.494, 3.219, 19.493], [4.588, 8.099, 19.544], [9.788, 0.737, 14.78], [10.434, 3.505, 13.655]]}, "structure_after_r2SCAN": {"cell_angstrom": [10.5, 10.5, 29.0], "elements": "O O Si O O O O O O O Si O O O Si Si O O Si Si O O Si Si O O Si O Si Si O Si Si Si Si Si O Si Si O Si O Si O O O O O Si O O O O O O Si O O O O O O O Si O O Si O O O O O Hf O O Hf O O O O O Hf Hf Hf O Hf O O O O Hf O O O Hf O O Hf Hf O O O O O O O Hf O O O Hf Hf Hf O O O O O O O O Hf O O O Hf Hf Hf O Hf O Hf O O Hf O O O O Hf Hf Hf O O O O Mg Zr O Zr Mg O O O O Zr O O Zr O O O Zr O Zr O", "tags": "0101110100101101000010010111110001110000000001010000111101111101111110002112122122111122222122111122112112122111211221212211211212222112112212211111111111111111111111", "positions_angstrom": [[8.918, 8.432, 8.584], [3.497, 0.354, 12.465], [9.775, 1.052, 7.351], [8.089, 10.202, 10.304], [9.905, 8.36, 11.059], [5.752, 0.342, 11.216], [4.837, 8.443, 8.182], [1.626, 8.576, 12.713], [6.283, 1.078, 8.798], [0.777, 1.049, 6.763], [5.938, 7.436, 11.313], [5.702, 6.305, 5.754], [0.857, 10.473, 11.002], [4.961, 6.828, 10.191], [7.134, 6.383, 6.626], [2.117, 8.397, 14.284], [3.78, 4.45, 5.499], [2.109, 9.531, 5.638], [1.842, 8.138, 6.48], [5.511, 2.351, 8.152], [9.905, 9.795, 13.225], [2.535, 3.349, 7.453], [4.111, 5.93, 6.15], [7.823, 3.778, 10.524], [6.579, 3.515, 7.93], [3.182, 9.566, 14.707], [0.489, 1.312, 10.186], [1.402, 5.123, 15.097], [0.352, 9.32, 12.009], [8.614, 8.691, 10.142], [4.159, 5.885, 7.774], [8.142, 3.76, 7.652], [2.794, 3.078, 9.022], [9.546, 2.962, 12.522], [2.57, 4.404, 11.647], [0.591, 5.212, 13.668], [8.94, 2.442, 7.051], [2.239, 0.499, 6.336], [9.228, 8.556, 6.994], [8.087, 7.658, 6.224], [5.133, 6.892, 8.617], [8.111, 5.044, 6.627], [3.501, 2.99, 6.188], [4.367, 2.756, 9.221], [4.866, 2.257, 6.678], [10.372, 2.352, 11.254], [2.849, 6.98, 5.831], [6.389, 4.534, 10.622], [3.508, 9.333, 8.512], [3.264, 0.193, 7.618], [6.653, 6.576, 8.168], [2.259, 8.384, 8.049], [7.365, 7.81, 10.727], [1.467, 5.4, 12.308], [2.564, 2.984, 12.389], [4.386, 10.032, 11.47], [0.204, 7.961, 6.536], [2.404, 4.301, 10.024], [7.575, 2.196, 10.691], [6.103, 6.286, 12.481], [5.018, 8.564, 12.093], [4.992, 1.25, 14.756], [8.663, 4.085, 9.163], [6.934, 0.808, 10.256], [3.612, 9.677, 10.08], [8.656, 4.154, 11.849], [5.581, 4.723, 12.026], [1.843, 1.858, 9.499], [3.653, 3.452, 15.123], [9.102, 10.183, 6.742], [2.8, 1.732, 5.406], [9.939, 0.973, 8.97], [10.318, 8.576, 23.047], [5.349, 0.461, 19.806], [5.885, 8.312, 15.044], [6.817, 3.329, 23.049], [10.184, 7.569, 18.021], [1.57, 4.622, 23.421], [3.318, 1.853, 21.66], [5.526, 3.185, 19.389], [10.316, 9.828, 21.463], [3.318, 3.327, 23.047], [6.436, 6.72, 16.316], [10.414, 5.026, 19.248], [9.658, 1.998, 16.72], [8.395, 3.644, 16.699], [8.568, 2.183, 23.473], [3.318, 7.104, 21.661], [6.819, 7.103, 21.661], [8.566, 9.872, 23.421], [8.568, 5.991, 21.948], [1.996, 6.55, 17.14], [10.318, 7.106, 21.657], [1.566, 2.181, 23.471], [3.299, 5.394, 15.908], [5.788, 3.484, 12.99], [8.506, 7.291, 15.951], [0.149, 9.012, 19.494], [3.318, 8.577, 23.048], [5.067, 2.181, 23.473], [5.003, 5.814, 19.813], [1.248, 0.441, 19.788], [10.317, 1.855, 21.661], [10.174, 10.186, 17.965], [8.221, 3.257, 18.801], [5.068, 7.431, 23.473], [4.855, 9.948, 15.614], [6.817, 9.827, 21.465], [10.317, 4.578, 21.467], [4.503, 6.858, 17.059], [6.752, 4.86, 19.34], [8.591, 8.846, 17.362], [6.819, 8.576, 23.048], [8.565, 5.726, 19.864], [3.223, 1.75, 18.716], [5.063, 4.622, 23.422], [8.564, 4.623, 23.423], [4.044, 10.037, 17.33], [6.818, 1.854, 21.661], [8.571, 8.788, 19.577], [8.57, 7.431, 23.473], [5.068, 0.741, 21.948], [5.25, 5.477, 15.05], [2.1, 8.518, 19.118], [3.317, 4.577, 21.463], [3.383, 6.894, 18.739], [6.512, 9.106, 19.485], [1.566, 0.742, 21.946], [7.019, 10.295, 17.89], [5.067, 5.992, 21.949], [5.067, 9.871, 23.421], [8.566, 0.742, 21.948], [6.817, 4.576, 21.465], [3.423, 4.613, 17.838], [6.783, 1.68, 18.719], [1.566, 9.872, 23.419], [8.552, 1.024, 19.803], [7.63, 4.041, 14.986], [3.318, 9.826, 21.464], [10.318, 3.327, 23.049], [10.177, 1.588, 18.741], [1.567, 5.992, 21.949], [1.566, 7.431, 23.473], [6.925, 5.061, 17.374], [6.876, 7.762, 17.961], [0.803, 8.368, 15.242], [9.33, 8.28, 14.364], [5.755, 3.268, 14.998], [8.793, 9.859, 15.595], [0.218, 6.576, 16.247], [4.848, 7.146, 13.814], [1.306, 1.174, 14.599], [4.018, 5.09, 11.918], [1.64, 5.879, 19.818], [0.779, 3.242, 19.16], [3.349, 10.233, 19.154], [10.072, 6.402, 14.022], [3.028, 7.044, 14.408], [3.029, 1.754, 13.874], [8.851, 1.828, 13.436], [9.914, 4.927, 17.269], [6.646, 2.378, 16.817], [3.424, 3.486, 19.389], [4.624, 8.428, 19.443], [9.874, 0.84, 14.828], [10.473, 3.722, 13.595]]}, "run_times": ["melt and quench of 2 cells with the learned potential PET-MAD, 64 runs (166 atoms): 2,265 to 5,915 s each on 4 vCPUs (AMD EPYC, Intel Xeon).", "r²SCAN relaxation, 128 runs (166 atoms): 116 to 1,186 s each on 16 vCPUs (AMD EPYC, Intel Xeon).", "HSE06 single point, 4 runs (166 atoms): 663 to 795 s each on 16 vCPUs (AMD EPYC, Intel Xeon)."]}